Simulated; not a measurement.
{"film": "amorphous Ga–Zn oxide (Ga:Zn = 2:1)", "defect": "a doubly ionised oxygen vacancy", "series": "Oxygen vacancies in whole cells of amorphous In–Ga–Zn oxides, from film to film", "method": "Plane-wave PAW DFT in our DFT code, at the one k-point (¼, ¼, ¼) and at the film's own fixed lattice. r²SCAN found the structures, with the middle of a smooth cutoff at 330 eV in the searches and then at 540 eV. HSE06, DD-PBE0 and HISS are single points at those structures, at 510 eV. DD-PBE0 has 1/ε∞ = 0.313 of exact exchange, by the film's calculated ε∞, and HISS is a double range-separated hybrid. An even number of electrons was relaxed without spin, and then tested for a lower magnetic state in r²SCAN, but not in the hybrids. \"HSE06, relaxed\" has each structure converged again in HSE06. The search alone was at the k-point (½, ½, ½). A site is named by the metals about its O in the perfect film. A vacancy's site is the O's place that is left over when all O are matched to those by the least movement. The vacancy was relaxed at every O, and again with each near O halfway into it. Further starts came from a learned potential, which relaxed nine hard shakes at every O, and annealed the 16 lowest sites for 16 ps at up to 900 K. The neutral vacancy was relaxed at every O and about the lowest ionised forms, with metals drawn together, but had no anneal of its own, which may raise the level. A neutral form counts only if it keeps its electrons, though one that gives them to the conduction band may lie lower. A minimum or a hop wasn't kept if its atoms that move over 0.5 Å (16 or more, for a neutral form) form a chain across the cell, and so join their own images. A glass can relax for good when it's disturbed. So at low or limiting minima the defect was undone and the film relaxed, and any gain of over 0.05 eV was added back there, and at each minimum that is nearer to that film than to the first. That test can miss a gain, so a low site may still owe some of its depth to one. It can also find a gain that a form hadn't taken, which puts that form too high. A vacancy's O was put back in its own place and in other holes, 24 of them for the lowest sites. A minimum's chain across the cell was counted from the first film. But once the search had ended, up to two refused minima of charge +2 were tested further, if they lay over 0.05 eV under the lowest and had no chain as counted from a film that had relaxed for good. Each was kept if it stayed that low after more tests for a gain, and also after allowing for its change against plain vacancies in a cell four times as large. A gain that those tests found was also added back at any kept minimum that is nearer to its film than to every earlier one. The table's energies are r²SCAN single points at 540 eV on the search's structures. An O's lowest minimum may also be one that the search for hops came upon, and the low sites were searched hardest. The cell's lowest were relaxed again at 540 eV. A linear fit of ours, of the hybrids' energies to interatomic distances, then picked any further minima of charge +2 that a hybrid might put under the lowest, and up to three of those were converged too. One was passed over if it lay in another relaxed film, or if its own or a neighbour's undoing showed a gain in r²SCAN, or by that fit one of over half its depth in a hybrid. No value is the fit's. A formation energy has the Fermi level at the same method's conduction edge, with the atoms at rest, counts O from ½O₂ and H from ½H₂, and has Kumagai and Oba's correction for a charge's images, as the mean over the cell's converged structures at that charge. The level is the Fermi level at which the lowest forms that were found at the two charges tie, wherever they lie in the cell. It's counted from that edge, so one in the gap is negative. Lengths, charges and harmonic wavenumbers are r²SCAN's. In, Ga and Zn count as bonded to O within 2.65, 2.35 and 2.5 Å, and to H within 2.45, 2.2 and 2.25. A bond to O is broken or made if it passes that by 0.15 Å on both sides.", "film's_making": "The film is modelled by 8 cubic, periodic and stoichiometric cells of 168 atoms, with no surface and no hydrogen of their own. A learned potential cooled each from a melt, at 10 K/ps from 1,900 to 700 K, at no pressure. r²SCAN relaxed the cells to zero pressure, though a cube keeps a shear stress of about 1 GPa, and aged them: it put a vacancy (neutral, and +2) or a proton at each O, or a hydride beside each metal atom, relaxed, undid that and relaxed again, and kept any form that was over 0.04 eV lower with no O–O or metal–metal bond. A wider search can still find lower ones. A sputtered or ALD film isn't made so, and its structure may differ.", "known_errors": "In six cells of different compositions, r²SCAN's search for the ionised vacancy went on with more starts at every O, about 65% more hops and a longer anneal at 1,000 K, which lowered the lowest site in two, by 0.05 and 0.15 eV (2 and 10% of the long-range barrier). None of those cells was of lowered density. A minimum that is nearer to several relaxed films than to the first takes the greatest of their gains, which may be too much. At the search's own sites every method takes r²SCAN's gain, which the lowest has in about a third of the cells. Some of a site's depth in a hybrid may be a gain of the film's that r²SCAN lacks. The remaining tests were of defects at single sites in such films. Forms in five compositions were relaxed again in cells eight times as large, in r²SCAN at the lower cutoff and with no new search. Some bare vacancies then gave their electrons to the band, and fell by 0.4 to 1.5 eV (30% of r²SCAN's gap or more), so the small cell can hold forms that a film wouldn't. They were all three neutral ones whose filled level lay within 0.3 eV of the conduction edge, three of 13 from there to 0.7, and seven of nine at +1 within 0.6, but none of 13 deeper forms. With electrons kept at the defect, 39 levels moved by 0.05 eV (root mean square; 4% of that gap), and 81 formation energies by 0.06, but 20 others, in which more than five atoms move over 0.5 Å, by 0.18 (15%). At the same structures, 16 r²SCAN levels differed in VASP by 0.04 eV, and 40 formation energies by 0.07 (root mean squares; 3 and 5% of the gap). From each method's conduction edge, 29 levels lay on average 0.57 eV higher in r²SCAN than in the RPA with G₀W₀'s edge, and 0.40 higher in HSE06 (19 and 14% of G₀W₀'s gap). DD-PBE0's and HISS's differed from the RPA's by 2 and 5% of it (root mean squares), though their gaps are 17% wider.", "lab_check": "We found no measured thermodynamic level or formation energy of this defect in an amorphous film, so those and their trends with composition are unchecked. In crystalline ZnO, each method makes the vacancy deep, with no stable +1 charge, as is observed. Its filled level's depth there was 32% (1.0 eV) less than its absorption peak's energy in HSE06, which misses our bar of 0.8 eV, and 9 to 11% less in DD-PBE0 and HISS. With no bar set, 53 neutral vacancies' filled levels in amorphous InGaZnO₄ were compared with the mean optical depths of states in two sorts of transistor, which were put down to vacancies only by comparison with DFT. On average HSE06's were 17 and 31% too shallow, DD-PBE0's 36 and 13% too deep, and HISS's within 15%. HSE06's gap of amorphous InGaZnO₄ is 21% under measured ones, and DD-PBE0's and HISS's are 8 to 9% over.", "cell": {"name": "cell 4", "atoms": "Ga48 Zn24 O96", "side_Å": 12.8, "film's_density_g/cm³": 5.08, "defects_per_cm³": "5e+20"}, "table_in_r²SCAN": {"columns": "the O that was taken out and its metals; after a plain relaxation, the O whose place is vacant, the furthest move of an atom in Å and the energy; and the energy of the lowest minimum that was found with the first O's place vacant. Energies are in eV, over the table's lowest.", "rows": ["72 Ga2Zn 72 0.7 3.69 3.69", "73 Ga2Zn 82 2.1 1.24 none", "74 Ga3 74 0.8 2.71 2.62", "75 Ga2Zn 75 0.8 2.87 2.87", "76 GaZn2 76 1.2 2.94 2.43", "77 Ga2Zn 77 0.9 2.31 2.31", "78 Ga2Zn 93 1.8 1.56 2.05", "79 GaZn2 79 0.8 1.22 0.94", "80 Ga2Zn 80 1.4 1.03 0.90", "81 Ga2Zn 81 1.4 0.75 0.44", "82 Ga2Zn2 82 1.0 1.24 1.20", "83 Ga3 83 1.1 1.66 1.50", "84 Ga3 84 0.8 1.65 1.13", "85 Ga2Zn 85 1.3 1.26 1.26", "86 Ga3 86 0.7 3.20 3.01", "87 GaZn2 87 1.3 0.77 0.70", "88 Ga2Zn 88 1.2 1.33 1.33", "89 Ga3 89 0.8 0.67 0.48", "90 Ga2 90 1.4 2.05 1.72", "91 GaZn2 91 1.2 0.95 0.33", "92 GaZn3 92 0.9 2.52 2.47", "93 Ga3 93 1.4 0.79 0.79", "94 Ga3 94 1.3 1.91 1.54", "95 GaZn3 95 1.2 1.37 1.37", "96 Ga2Zn 96 1.7 2.81 2.68", "97 Ga3 97 1.3 2.27 2.27", "98 Ga2 98 2.0 0.40 0.40", "99 Ga4 99 1.4 0.31 0.00", "100 Ga3 100 1.1 2.96 2.96", "101 GaZn2 101 1.0 1.66 1.66", "102 Ga2Zn 102 1.0 0.67 0.04", "103 Ga2Zn 103 1.0 2.27 2.27", "104 Ga2Zn 104 1.4 1.47 1.47", "105 Ga2Zn2 105 0.9 2.42 1.65", "106 Ga3 106 1.0 0.82 0.70", "108 Ga3Zn 108 1.2 0.75 0.20", "109 Ga2Zn 109 1.1 1.57 1.34", "110 Ga2Zn 110 0.9 2.13 1.43", "111 Ga2Zn 111 1.3 2.31 2.31", "112 Ga2Zn 112 1.4 2.99 2.86", "113 Ga2Zn 113 1.6 2.75 2.75", "114 Ga2Zn 114 0.7 1.71 0.42", "115 Ga2Zn 115 1.3 2.79 2.79", "116 Ga2Zn 116 1.0 2.58 2.58", "117 Ga2Zn 117 1.0 0.67 0.65", "118 GaZn2 118 0.8 1.22 1.22", "119 Ga2Zn 119 1.3 1.28 1.28", "120 Ga2Zn 120 0.9 0.89 0.61", "121 Ga2Zn2 121 0.6 2.36 2.36", "122 Ga2Zn 122 1.1 1.86 1.86", "123 GaZn3 123 1.1 1.84 1.44", "124 GaZn3 124 1.6 1.93 1.93", "125 GaZn3 125 0.8 3.81 3.81", "126 Ga2Zn 126 1.3 2.00 1.28", "127 Ga2Zn 127 1.0 2.76 2.44", "128 Ga2Zn2 128 1.5 1.73 1.16", "129 GaZn2 129 0.8 2.95 2.95", "130 Ga3 130 1.4 1.74 1.74", "131 Ga3Zn 131 1.4 2.58 2.58", "132 Ga2Zn 132 0.8 1.50 1.25", "133 Ga3 133 0.9 2.36 2.25", "134 Ga3 134 1.0 0.87 0.71", "135 Ga2Zn 135 0.7 1.24 1.17", "136 GaZn2 136 1.1 0.45 0.27", "137 Ga2Zn 137 1.6 3.12 3.12", "138 Ga2Zn 138 1.5 2.64 2.11", "139 GaZn2 139 1.6 1.23 1.23", "140 Ga2 140 1.3 1.39 1.38", "141 Ga2Zn 141 1.0 1.47 0.26", "142 Ga3 142 1.4 3.22 3.22", "143 Ga2Zn 143 1.1 0.84 0.76", "144 Ga2Zn 144 0.6 3.16 1.85", "145 Ga3 145 0.9 2.00 1.98", "146 Ga2Zn 89 2.1 0.67 none", "147 Ga3 120 1.6 1.88 1.11", "148 Ga2Zn 148 1.0 0.88 0.58", "149 Ga2 149 1.1 2.56 1.04", "150 Ga3 150 1.1 1.34 0.39", "151 Ga2Zn 151 0.8 1.30 0.31", "152 Ga2Zn 152 1.2 2.84 2.84", "154 Ga3 154 0.9 3.04 3.04", "155 Ga3 108 1.4 0.82 0.89", "156 Ga2Zn 156 1.2 1.47 1.47", "157 Ga2Zn 157 0.8 3.15 3.15", "158 Ga3 158 1.3 1.58 1.22", "159 Ga2Zn 159 1.4 1.57 1.20", "160 Ga2Zn 160 1.6 1.63 0.88", "161 Ga2Zn 161 0.8 1.99 1.25", "162 Ga2Zn 162 0.9 1.97 1.79", "163 Ga2Zn 163 1.4 1.14 1.08", "164 GaZn2 164 1.2 2.30 2.30", "165 Ga2Zn 165 0.7 2.73 2.57", "166 GaZn2 166 1.2 2.12 2.12", "167 Ga2Zn 118 1.6 2.90 none"], "after_a_plain_relaxation": {"mean_eV": 1.86, "standard_deviation_eV": 0.83, "mean_by_metals_eV": {"Ga2": "1.60 at 4 sites", "GaZn2": "1.62 at 11 sites", "Ga3": "1.87 at 20 sites", "Ga2Zn": "1.92 at 48 sites", "Ga2Zn2": "1.94 at 4 sites", "GaZn3": "2.29 at 5 sites"}}}, "O_whose_plain_relaxation_failed_or_spanned_the_cell": {"Ga3": 1}, "cell's_gap_eV": {"r²SCAN": 1.93, "HSE06": 3.16, "DD-PBE0": 4.5, "HISS": 4.12, "HSE06, relaxed": 3.23}, "lowest_at_charge_+2": [{"site": "O 99 (Ga4)", "its_metals_in_the_perfect_film_(and_how_many_O_each_has)": "Ga at 1.85 Å (4 O), Ga at 1.94 Å (5 O), Ga at 1.99 Å (4 O), Ga at 2.25 Å (5 O)", "film's_change": {"furthest_move": "Ga by 1.56 Å", "move_over_0.5_Å": "3 Ga, 3 Zn and 4 O", "bonds_broken": "2 Ga–O and 3 Zn–O", "bonds_made": "3 Ga–O and 3 Zn–O"}, "atoms_within_3.5_Å_xyz": "Ga -0.02 1.69 -0.98; O -1.69 1.05 -0.19; O 0.59 -1.60 1.26; O 0.05 0.13 -2.23; Ga -0.50 -1.60 -1.79; Ga 1.74 -0.31 1.72; Ga -2.52 -0.40 0.51; O 1.05 1.35 2.11; O -2.06 -1.66 -0.77; O 1.80 1.97 -1.30; O -0.20 3.11 0.32; O 0.79 -2.77 -1.23; O 3.10 -0.21 0.51; O -2.13 -0.78 2.28; Zn -0.82 -2.18 2.42; Zn -1.95 2.53 1.05", "formation_energy_eV": {"r²SCAN": 3.15, "HSE06": 3.54, "DD-PBE0": 4.77, "HISS": 4.66, "HSE06, relaxed": 3.6}}, {"site": "O 102 (Ga2Zn)", "its_metals_in_the_perfect_film_(and_how_many_O_each_has)": "Ga at 1.82 Å (4 O), Ga at 1.88 Å (5 O), Zn at 1.92 Å (3 O)", "film's_change": {"furthest_move": "Ga by 1.70 Å", "move_over_0.5_Å": "3 Ga, 5 Zn and 6 O", "bonds_broken": "4 Ga–O and 5 Zn–O", "bonds_made": "5 Ga–O and 6 Zn–O"}, "atoms_within_3.5_Å_xyz": "O 0.76 1.57 0.38; Ga 1.46 0.50 -0.98; O 0.57 -0.80 -1.93; Ga 0.57 0.86 2.10; Zn -0.71 -2.45 -0.53; O 1.65 -0.59 2.20; O -1.21 0.56 2.55; O -1.51 -2.15 1.26; O 2.75 -0.75 -0.67; O -2.00 -1.67 -1.93; O 1.61 2.02 -2.01; Ga 0.69 3.24 -0.60; Ga 3.10 -1.05 1.13; Ga -2.51 0.05 -2.41", "formation_energy_eV": {"r²SCAN": 3.19, "HSE06": 3.61, "DD-PBE0": 4.87, "HISS": 4.87}}, {"site": "O 102 (Ga2Zn)", "its_metals_in_the_perfect_film_(and_how_many_O_each_has)": "Ga at 1.82 Å (4 O), Ga at 1.88 Å (5 O), Zn at 1.92 Å (3 O)", "film's_change": {"furthest_move": "Ga by 1.62 Å", "move_over_0.5_Å": "3 Ga, 4 Zn and 6 O", "bonds_broken": "4 Ga–O and 4 Zn–O", "bonds_made": "5 Ga–O and 4 Zn–O"}, "atoms_within_3.5_Å_xyz": "O 0.75 1.55 0.39; Ga 1.44 0.48 -0.97; O 0.57 -0.82 -1.92; Ga 0.53 0.85 2.11; Zn -0.74 -2.47 -0.51; O 1.59 -0.63 2.23; O -1.25 0.54 2.57; O 2.76 -0.75 -0.63; O -1.55 -2.18 1.29; O -2.00 -1.66 -1.91; O 1.56 1.99 -2.02; Ga 0.68 3.22 -0.59; Ga 3.03 -1.13 1.19; Ga -2.51 0.05 -2.42", "notes": ["Converging it again in HSE06 moved an atom by 0.8 Å, to the same structure as another site, so the two count once in relaxed HSE06."]}, {"site": "O 141 (Ga2Zn)", "its_metals_in_the_perfect_film_(and_how_many_O_each_has)": "Ga at 1.85 Å (4 O), Ga at 1.87 Å (4 O), Zn at 1.95 Å (4 O)", "film's_change": {"furthest_move": "O by 1.41 Å", "move_over_0.5_Å": "6 O, 5 Ga and 4 Zn", "bonds_broken": "2 Ga–O and 4 Zn–O", "bonds_made": "4 Ga–O and 2 Zn–O"}, "atoms_within_3.5_Å_xyz": "Ga -0.36 1.71 1.54; O -1.54 1.79 0.08; O 0.35 -1.73 -1.65; Zn 0.53 -2.35 0.15; Ga -1.05 -0.82 -2.29; O -2.39 -0.81 -0.92; O 0.98 0.64 2.43; O 1.08 2.69 0.93; Ga -3.02 0.65 0.12; O -0.94 0.92 -2.82; Zn -1.04 2.52 -1.67; O 0.41 -2.54 2.06; O 3.35 0.85 0.46", "formation_energy_eV": {"r²SCAN": 3.41, "HSE06": 3.72, "DD-PBE0": 4.81, "HISS": 4.53, "HSE06, relaxed": 3.78}, "notes": ["The fit picked this site."]}], "lowest_at_charge_0,_from_214_starts": [{"site": "O 136 (GaZn2)", "trapped_electrons": {"of_the_highest_filled_level": "Ga with 3 O has 28% (and gains 0.83 e), Zn with 3 O has 18% (and gains 0.33 e)", "closest_of_those_metals": "Ga–Zn at 2.49 Å, against 3.28 in the perfect film"}, "film's_change": {"furthest_move": "Ga by 0.66 Å", "move_over_0.5_Å": "1 Ga and 1 Zn"}, "atoms_within_3.5_Å_xyz": "Ga -0.61 -0.61 0.77; Zn 1.73 -0.20 0.02; O 0.26 -0.26 -2.50; O -2.01 0.44 1.50; Zn -1.52 -0.85 -1.96; O -1.95 -1.76 -0.18; O -0.19 -1.50 2.40; O 2.31 1.51 -0.93; Zn -1.22 2.14 1.71; O -0.60 3.04 0.18; O 2.87 0.28 1.71; Ga 1.27 3.08 -0.40; O 2.84 -1.68 -0.71; O 0.33 1.44 3.04; O -2.43 0.87 -2.26; Ga 0.96 1.36 -3.01", "formation_energy_eV": {"r²SCAN": 2.98, "HSE06": 2.85, "DD-PBE0": 3.0, "HISS": 3.3, "HSE06, relaxed": 2.86}}, {"site": "O 149 (Ga2)", "trapped_electrons": {"of_the_highest_filled_level": "Ga with 3 O has 21% (and gains 0.62 e), Ga with 3 O has 19% (and gains 0.55 e)", "closest_of_those_metals": "Ga–Ga at 2.43 Å, against 3.06 in the perfect film"}, "film's_change": {"furthest_move": "Zn by 0.58 Å", "move_over_0.5_Å": "1 Zn and 1 O", "bonds_broken": "1 Zn–O"}, "atoms_within_3.5_Å_xyz": "Ga 0.60 -0.62 -1.20; Ga 0.88 -0.53 1.21; O 1.15 1.12 -1.76; O 0.49 0.99 2.40; O -1.94 -0.48 1.89; O -0.65 -1.02 -2.52; O 2.78 -0.22 0.90; Zn 0.31 2.70 -1.14; O -2.79 0.46 -1.09; O 0.64 -1.81 2.52; Ga -1.37 1.09 2.68; O 2.21 -1.51 -1.77; Ga -3.21 -0.41 0.54; Ga -2.46 -1.14 -2.16; O -1.57 3.03 -0.64", "formation_energy_eV": {"r²SCAN": 3.01, "HSE06": 2.83, "DD-PBE0": 2.93, "HISS": 3.14, "HSE06, relaxed": 2.83}}], "level_(+2/0)_from_the_conduction_edge_eV": {"r²SCAN": -0.09, "HSE06": -0.36, "DD-PBE0": -0.92, "HISS": -0.7, "HSE06, relaxed": -0.38}, "methods_agree_on_its_sign": true, "notes": ["In the search, the defect was undone at 66 minima of charge +2, and gains of up to 0.12 eV were added back at 2 of all 556.", "Of the minima that the fit picked, 1 was converged and kept; 2 were passed over for a likely gain of the film's, which wasn't added back."], "run_times": ["rough r²SCAN relaxations of a search, in our DFT code, 94 runs (167 to 168 atoms): 7 to 56 s each on one H200.", "rough r²SCAN relaxations of a search, in our DFT code, 2 runs (167 atoms): 24 to 29 s each on one H100.", "relaxations with a learned potential, and not DFT, 2 runs (167 atoms): 96 to 105 s each on one shared H100.", "anneals by molecular dynamics, and relaxations with a learned potential, and not DFT, 2 runs (167 atoms): 294 to 301 s each on one shared H100.", "r²SCAN single points at the search's sites, with the search for lower states, in our DFT code, 7 runs (167 atoms): 28 to 104 s each on one H100.", "rough r²SCAN relaxations of a search, in our DFT code, 27 runs (167 atoms): 463 to 1,676 s each on 4 vCPUs (AMD EPYC, Intel Xeon).", "r²SCAN relaxation and single point, in our DFT code, 10 runs (167 atoms): 171 to 755 s each on 8 vCPUs (AMD EPYC, Intel Xeon).", "single points in HSE06, DD-PBE0, HISS, with the search for lower states, in our DFT code, 19 runs (167 atoms): 39 to 76 s each on one H100.", "HSE06 relaxation and single point, in our DFT code, 10 runs (167 atoms): 21 to 36 s each on one H100.", "r²SCAN relaxation and single point, in our DFT code (168 atoms): 10 s on one H200.", "single points in HSE06, DD-PBE0, HISS, with the search for lower states, in our DFT code (168 atoms): 38 s on one H200.", "HSE06 relaxation and single point, in our DFT code (168 atoms): 18 s on one H200.", "single points in r²SCAN, HSE06, DD-PBE0, HISS, with the search for lower states, in our DFT code (168 atoms): 110 s on one H200.", "single points in HSE06, with the search for lower states, in our DFT code (168 atoms): 33 s on one H200.", "the whole cell's rough r²SCAN force constants, by finite differences, in our DFT code, 17 runs (167 atoms): 118 to 169 s each on one H100.", "r²SCAN saddle search and single point, in our DFT code, 9 runs (167 atoms): 256 to 907 s each on 8 vCPUs (AMD EPYC, Intel Xeon).", "HSE06 saddle search and single point, in our DFT code, 9 runs (167 atoms): 28 to 38 s each on one H100.", "the molecule O₂ in each method, in our DFT code (2 atoms): 43 s on one H200."]}